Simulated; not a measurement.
{"formula": "NaI3O8", "space_group": "P-4", "property": "Pockels effect", "method": {"name": "r²SCAN perturbation theory for χ⁽²⁾, the Raman tensors, the Born charges and the vibrations at Γ, in a clamped cell at 0 K and at low optical frequency", "program": "The DFT code, with our own scripts for combining those by Veithen, Gonze and Ghosez's formula", "known_error": "In our tests on ten bulk crystals with gaps over 1.5 eV in r²SCAN, a main entry was typically 16% from the measured one and 0.6 to 1.3 times it, but three or four times off against films of AlN and GaN, and other entries were rougher."}, "notes": ["r is in Voigt's notation, with x, y and z along a, b and c. Symmetry gives the entries that aren't listed, and all change sign in the inverted crystal.", "Each largest value is over all polarisations of the light and directions of the field. The field's sense, which isn't given, is the one that makes r positive, and its parts' signs follow that.", "A field E changes the refractive index n by −n³rE/2.", "The values leave out spin–orbit coupling.", "The remaining notes are on the crystal's structure and ground state.", "The gap in r²SCAN is typically 20 to 30% too narrow, by our tests."], "structure": {"cell": {"a": 8.15, "c": 5.766}, "sites": [["Na", "1a", 0, 0, 0], ["Na", "1c", 0.5, 0.5, 0], ["I", "2g", 0, 0.5, 0.1059], ["I", "4h", 0.23, 0.2482, 0.613], ["O", "4h", 0.0133, 0.2257, 0.6583], ["O", "4h", 0.0891, 0.7343, 0.1412], ["O", "4h", 0.1675, 0.4472, 0.3017], ["O", "4h", 0.2682, 0.4272, 0.7873]], "relaxed_in": "r²SCAN", "starting_structure": "a calculated one from the Materials Project"}, "values": {"largest_r_pm_per_V": 18.6, "largest_n3r_pm_per_V": 129, "largest_n3r_over_the_permittivity_along_the_field_pm_per_V": 8.46, "of_the_largest_r": {"light_polarised": "at θ = 45° from z and φ = 27° from x", "field": "at θ = 83° from z and φ = 41° from x", "electrons_part_pm_per_V": 2.12, "ions_part_pm_per_V": 16.5, "clamped_permittivity_along_the_field": 17.5, "vibrations_that_give_most": [{"frequency_cm-1": 45, "part_pm_per_V": 8.8, "kinetic_energy": "59% on I and 39% on O"}]}, "of_the_largest_n3r_over_the_permittivity": {"light_polarised": "at θ = 54° from z and φ = 25° from x", "field": "at θ = 38° from z and φ = 43° from x", "refractive_index": 1.926, "r_pm_per_V": 13.2, "electrons_part_pm_per_V": 2.06, "ions_part_pm_per_V": 11.1, "clamped_permittivity_along_the_field": 11.1, "vibrations_that_give_most": [{"frequency_cm-1": 45, "part_pm_per_V": 5.23, "kinetic_energy": "59% on I and 39% on O"}]}, "r_pm_per_V": {"r41": -17.1, "r51": -6.83, "r63": -3.63, "r13": -2.64}, "electrons_parts_pm_per_V": {"r41": -1.74, "r51": -1.09, "r63": -1.46, "r13": -0.91}, "ions_parts_pm_per_V": {"r41": -15.4, "r51": -5.74, "r63": -2.17, "r13": -1.73}, "refractive_indices_for_light_polarised": {"across c": 1.992, "along c": 1.82}}, "ground_state": {"method": "r²SCAN", "program": "dft", "energy_above_hull_meV_per_atom": 0, "magnetic_order": "none"}, "notes_on_the_results": {"notes": ["The electrons' response keeps r²SCAN's own gap, which is about 3.8 eV on its k-mesh, though a mesh can miss the band edges. The cell is clamped, as above its acoustic resonances, so the part that a piezoelectric strain adds is left out.", "An assumed error of 0.06 eV/Å² in the force constants could change the largest r by about 2.36 pm/V.", "The product n³r is largest for about the same light and field as r.", "An assumed error of 0.06 eV/Å² in the force constants could change the r in the largest n³r over the permittivity by about 1.43 pm/V."]}, "run_times": {"this_property": ["r²SCAN DFPT Raman tensors and χ⁽²⁾ with their ground state (24 atoms, 12 k-points, 36-point k-mesh for the density and further k-points of its own for the field's response): 2.0 min on 16 vCPUs (Intel Xeon).", "r²SCAN DFPT Γ-point phonons, permittivity and Born charges with their ground state (24 atoms, 24 k-points, 96-point k-mesh for the field's response in a reduced basis): 22 min on 16 vCPUs (Intel Xeon).", "Together these used 6.3 vCPU-hours."]}}